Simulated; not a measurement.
{"property": "XPS core-level shifts at a defect", "host": "α-Al₂O₃", "formula": "Al2O3", "space_group": "R-3c", "defect": "N on a site of O next to an interstitial Cu", "symbol": "N_O–Cu_i(0)", "charge": 0, "series": ["Core-level shifts of Cu in α-Al₂O₃", "Core-level shifts of N in α-Al₂O₃", "Core-level shifts of the host's atoms around a guest on a site of O next to an interstitial Cu in α-Al₂O₃"], "method": "Every value is calculated by DFT, and not measured, in the plane-wave PAW program VASP 6.6.1. The cell has 190 sites, on a lattice from r²SCAN in our DFT code, with one mean-value k-point, a cutoff of 410 eV, a finer grid for the density than usual and the PAW files Al_GW, Cu, N and O. The start is the lowest state of this charge in an earlier search of many sites, shapes and spins, in r²SCAN and HSE06. Its relaxation is in the meta-GGA r²SCAN, as a closed shell. That state's bonds, charges and core levels are used to choose at most three atoms, within 5.5 Å of the defect. On that structure, r²SCAN, the screened hybrid HSE06 and the GGA PBEsol give each one's binding energy as the difference of two total energies (ΔSCF), without and with a whole core hole. Its electron leaves the cell, the valence electrons relax, and the atoms and the other core electrons are held. The hole has no spin, and there is no spin–orbit coupling. Such an energy holds a constant of the PAW file, so only its shift is given, from a reference in the same supercell. Our own code aligns each cell with the perfect one by its far atoms' core levels, and takes out the potential of a charged defect's images, as Kumagai and Oba's point charges (Phys. Rev. B 89, 195205) in the crystal's calculated static permittivity. Bader charges are from critic2, with the smooth valence density summed in the whole density's basins, so they can differ from all-electron ones. The warm-ups start from neutral atoms' density, which in a charged cell draws a harmless warning from VASP's mixer (BRMIX).", "definitions": "A positive shift is to a higher binding energy. It's that between two peaks of one sample, with one Fermi level, in the limit of few defects. A defect that moves the Fermi level also moves all the peaks together, which isn't counted. A charged defect's own potential is counted, with no screening by free carriers or by a nearby defect of the other sign. The initial-state part is from the Kohn–Sham core level in the ground state, and the screening part is the rest, which is negative where the electrons screen the hole better than at the reference. The final state is the one that an SCF with a closed shell reached, and there are no satellites, widths or intensities. Few atoms lie beside a dilute defect, so a shift doesn't show that its peak could be seen. A small v is a vacancy.", "lab_check": "This method missed its lab check, whose mark was a mean miss of 25%. On 36 shifts of a host's atom with one or two known bonds changed, r²SCAN's mean miss was 0.63 eV, or 56% of the measured shifts' mean size (59% in HSE06 and 52% in PBEsol). Of the 34 that were measured at 0.3 eV or more, it gave 33 the right sign and 1 almost no shift, but it gave the smaller shift of Si–H in silicon the wrong sign. All are lines of O, C, Si, Ge or As, so no metal's line was checked, and none was measured at a lone defect in a bulk crystal. They are of the same bond at a surface, at an interface or in a film, where its strain, screening and charge differ. Our shift was too large in 13 of the 14 where our defect was charged (mostly O–H), and too small in 15 of the 22 where it was neutral. On 6 shifts between two forms of a guest, mostly in heavily doped or implanted samples, r²SCAN's mean miss was 2.55 eV (89%), with every sign right. Most of that miss is from two shifts in SiO₂ between forms of opposite charge, which it made about 2.5 times too large.", "known_error": "In our tests in r²SCAN, a cell about twice as large moved 35 shifts at 16 charged defects by a mean 0.02 eV (1.5% of their mean size) and at most 0.08, and 12 shifts at 6 neutral ones by a mean 0.04 eV (6%) and at most 0.15, at a deep defect in silicon. A cutoff of 600 eV with harder PAW files for the light elements moved 20 shifts by a mean 0.01 eV (0.7%). Like atoms' core levels in the perfect cells differ by up to 0.04 eV, and mostly by under 0.01, so a shift of under 0.1 eV means little. Searching 61 defects again, with three times the random moves, found a lower state at 7 of their 183 stable charges (4%).", "notes": ["In our tests on a few gas molecules, the frozen core of this PAW file for Al put two Al 2p shifts a mean 0.15 eV (12%) off all-electron ΔSCF's in PySCF."], "lines": [{"line": "Cu 2p", "atom": "Cu1", "which": "the defect's own Cu", "neighbours_in_r²SCAN": "1 N at 1.92 Å, 5 O at 2.04 to 2.18 Å and 2 Al at 2.16 to 2.20 Å", "Bader_charge_in_r²SCAN_e": 0.48, "against": "the line of Cu_Al(-2) in the same crystal", "shift_eV": {"r²SCAN": 2.16, "HSE06": 2.2, "PBEsol": 2.13}, "agreement_between_methods": "The three methods agree on the sign. They span 0.07 eV, or 3% of their mean size.", "parts_in_r²SCAN_eV": {"initial_state": 2.29, "screening": -0.13}, "alignment_and_images_included_in_r²SCAN_eV": 0.78, "reference_sites_in_r²SCAN": [{"neighbours": "3 O at 1.93 Å", "Bader_charge_e": 0.68}]}, {"line": "N 1s", "atom": "N2", "which": "the defect's own N", "neighbours_in_r²SCAN": "4 Al at 1.85 to 1.97 Å and 1 Cu at 1.92 Å", "Bader_charge_in_r²SCAN_e": -2.21, "against": "the line of N_O(-1) in the same crystal", "shift_eV": {"r²SCAN": 1.17, "HSE06": 1.16, "PBEsol": 1.16}, "agreement_between_methods": "The three methods agree on the sign. They span 0.01 eV, or 1% of their mean size.", "parts_in_r²SCAN_eV": {"initial_state": 1.43, "screening": -0.26}, "alignment_and_images_included_in_r²SCAN_eV": 0.44, "reference_sites_in_r²SCAN": [{"neighbours": "4 Al at 1.82 to 1.89 Å", "Bader_charge_e": -2.34}]}, {"line": "Al 2p", "atom": "Al3", "which": "the Al whose bonds the defect changes most, or one of several such, which is on or near a site of its own, 1.9 Å from the nearest part of the defect", "neighbours_in_r²SCAN": "5 O at 1.83 to 2.17 Å and 1 N at 1.85 Å", "Bader_charge_in_r²SCAN_e": 2.5, "against": "the line of Al in the perfect crystal", "shift_eV": {"r²SCAN": -0.53, "HSE06": -0.52, "PBEsol": -0.5}, "agreement_between_methods": "The three methods agree on the sign. They span 0.03 eV, or 6% of their mean size.", "parts_in_r²SCAN_eV": {"initial_state": -0.4, "screening": -0.13}, "alignment_and_images_included_in_r²SCAN_eV": 0.09, "reference_sites_in_r²SCAN": [{"neighbours": "6 O at 1.86 to 1.97 Å", "Bader_charge_e": 2.52}]}], "structure_in_r²SCAN": {"shape": "One Cu lies between the sites, with 1 N at 1.92 Å, 5 O at 2.04 to 2.18 Å and 2 Al at 2.16 to 2.20 Å. One N lies on a 4-fold site of O, with 4 Al at 1.85 to 1.97 Å and 1 Cu at 1.92 Å. Those two atoms are 1.92 Å apart.", "largest_force_eV_per_Å": 0.02, "triplet_above_the_closed_shell_at_this_structure_and_k_point_eV": 4.61, "nearest_and_most_shifted_atoms": {"columns": "atom, x, y and z (Å from the defect's middle), Bader charge (e), and initial-state shift (eV; Al 2p, Cu 2p, N 1s and O 1s) from its own site in the perfect crystal, or for one of the defect's own atoms from its reference", "rows": ["Cu1 0.326 -0.702 0.568 +0.48 +2.29", "N2 -0.326 0.703 -0.568 -2.21 +1.43", "Al3 -1.971 0.592 0.281 +2.50 -0.40", "Al4 0.422 1.917 -1.818 +2.51 -0.45", "Al5 0.424 -0.768 -1.586 +2.49 -0.30", "Al6 0.405 1.936 0.786 +2.51 -0.32", "O7 -1.286 -0.793 1.809 -1.63 +0.20", "O8 1.399 0.612 1.771 -1.65 +0.20", "O9 -0.507 -2.301 -0.558 -1.65 +0.13", "O10 1.199 -2.319 1.708 -1.65 +0.39", "O11 2.183 -0.928 -0.548 -1.66 +0.11", "Al12 0.447 -0.835 2.756 +2.50 +0.20", "O13 -0.295 3.250 -0.509 -1.68 -0.24", "O14 1.939 1.942 -0.491 -1.69 -0.21", "O15 1.179 0.453 -2.762 -1.69 +0.02", "O16 -1.230 1.809 1.696 -1.69 -0.12", "O17 1.912 -0.815 3.892 -1.68 +0.21", "Al18 0.439 -0.826 5.268 +2.52 +0.21"]}, "references": {"Cu_Al(-2)": "One Cu lies 0.54 Å from a 6-fold site of Al, with 3 O at 1.93 Å.", "N_O(-1)": "One N lies on a 4-fold site of O, with 4 Al at 1.82 to 1.89 Å."}, "primitive_cell_Å": ["-4.7596 0.0000 0.0000", "2.3798 -4.1219 0.0000", "-2.3798 1.3740 4.3321"], "supercell_matrix": [[-2, -3, -1], [0, 2, -1], [3, 0, -1]], "nearest_image_Å": 12.7}, "run_times": ["r²SCAN relaxation in VASP, with core levels and a triplet's single point, 3 runs (190 to 191 atoms): 662 to 979 s each on 16 vCPUs (AMD EPYC).", "r²SCAN relaxation of the perfect cell in VASP, with core levels (190 atoms): 185 s on 16 vCPUs (Intel Xeon).", "r²SCAN single point in VASP, and its Bader charges in critic2, 4 runs (190 to 191 atoms): 337 to 502 s each on 16 vCPUs (AMD EPYC, Intel Xeon).", "r²SCAN single points without a core hole and with each, in VASP, from a semilocal warm-up, 5 runs (190 to 191 atoms): 408 to 1,065 s each on 16 vCPUs (AMD EPYC, Intel Xeon).", "HSE06 single point without a core hole, in VASP, from a semilocal warm-up, 4 runs (190 to 191 atoms): 898 to 1,289 s each on 16 vCPUs (AMD EPYC, Intel Xeon).", "HSE06 single point with a core hole, in VASP, from a semilocal warm-up, 7 runs (190 to 191 atoms): 843 to 1,650 s each on 16 vCPUs (AMD EPYC, Intel Xeon).", "PBEsol single points without a core hole and with each, in VASP, from a semilocal warm-up, 5 runs (190 to 191 atoms): 172 to 620 s each on 16 vCPUs (AMD EPYC).", "PBEsol single point without a core hole, in VASP, from a semilocal warm-up (190 atoms): 137 s on 16 vCPUs (AMD EPYC)."]}